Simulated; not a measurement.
{"formula": "Ni5PtTe12", "space_group": "C2/m", "property": "Bader charges", "method": {"name": "r²SCAN+rVV10, with Bader's analysis of the density", "program": "our DFT code", "known_error": "In our tests on over 100 crystals, our DFT code's and VASP's mean charges of an element differed by 0.01 e in the median, and by about 0.3 e at most, in perchlorates, where our DFT code's match a calculation with all the electrons."}, "notes": ["Sites are numbered by element in the order of the structure's list, and are given only where an element's atoms differ by 0.05 e or more.", "A Bader charge is not an oxidation state: in a salt it's usually smaller, and in an alloy it also counts how the atoms share the space.", "Our own script averages the atoms' charges, and gives any maximum of the density on a bond between two like atoms of a non-metal or metalloid to those atoms.", "Electrons between the atoms, as in an electride, count as an atom's unless the density has a maximum there.", "The values leave out spin–orbit coupling."], "structure": {"cell": {"a": 6.658, "b": 11.548, "c": 11.338, "beta": 101.16}, "sites": [["Ni", "2a", 0, 0, 0], ["Ni", "4g", 0, 0.333, 0], ["Ni", "4h", 0, 0.1668, 0.5], ["Pt", "2d", 0, 0.5, 0.5], ["Te", "4i", 0.113, 0, 0.3792], ["Te", "4i", 0.2961, 0, 0.8829], ["Te", "8j", 0.1332, 0.3267, 0.3789], ["Te", "8j", 0.2057, 0.1662, 0.118]], "relaxed_in": "r²SCAN+rVV10", "starting_structure": "a calculated one from the Alexandria database"}, "values": {"mean_charges_e": {"Ni": 0.08, "Pt": -0.47, "Te": 0.01}, "charges_of_unlike_sites_e": {"Te1": 0.07, "Te2": -0.05, "Te3": 0.07, "Te4": -0.06}, "mean_basin_volumes_Å3": {"Ni": 12.4, "Pt": 20.6, "Te": 28.8}}, "ground_state": {"method": "r²SCAN+rVV10", "program": "our DFT code", "energy_above_hull_meV_per_atom": 12, "magnetic_order": "none"}, "run_times": {"this_property": ["Our DFT code, r²SCAN+rVV10 single point with Bader charges (18 atoms, 245 k-points): 1.9 min on 16 vCPUs (Intel Xeon)."]}}